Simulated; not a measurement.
{"fragment": "SiH3", "formula": "SiH3", "covered_by": "F*, 12 in the cell, or 10.8 a nm²", "face": "Mo(321)", "about": "Part of a network of reactions for the thermal atomic layer deposition of Mo on itself. The slab was cut from the crystal at rev-vdW-DF2's lattice (a = 3.149 Å), and is 8.2 Å thick, with its lowest 45% of atoms held. It has narrow (110) terraces, between close-packed steps. In rev-vdW-DF2's tests of this slab with Cl, CO and an adatom, a finer k-mesh than the energies' moved an energy of adsorption by up to 0.02 eV (0.9%), a wider cell (where the site was the same) by 0.010 eV (0.5%), and more held layers by 0.007 eV (0.4%), where the percentages are of those energies' mean size.", "method": "Plane-wave PAW DFT in our DFT code. rev-vdW-DF2 made the structures and vibrations, from starts that learned potentials proposed, and r²SCAN+rVV10, optB88-vdW and RPBE are single points on those structures. optB88-vdW is close kin to rev-vdW-DF2, so their agreement shows little. RPBE has no dispersion, so it binds large fragments too weakly, to the slab and to each other. A star marks what is adsorbed. Energies are electronic, with no zero-point energy unless they say so. PET-MAD ran with D3 dispersion. The slab is Mo66, with its lowest 30 atoms held, in a cell of 1.11 nm² by 22.5 Å, with a dipole correction. Its k-mesh is 2×2 shifted for structures and 3×3 for energies, which are extrapolated from a Gaussian smearing of 0.2 eV. Each energy had a search for lower electronic states. rev-vdW-DF2's also tested for a magnet, and the other methods have spin only where it found one. In a bond or a structure the slab's atoms are marked (s) and the layer's (l), and z is from the slab's highest atom under the layer alone. Atoms count as bonded within 1.22 times the sum of their covalent radii plus 0.1 Å, and hollows of different stacking aren't told apart. Wavenumbers are with the slab held still, so by the reduced mass the stretch of a bond to one of its atoms is too low, by up to about half where that atom is much the lighter. The layer is held still too, so the stretch of a heavy atom's bond to one of its light atoms can be several times too low. The layer's copies are spectators, and whatever the equation names is added to them. Every structure has that same count, which stay whole on the slab but are arranged anew, and its energy is taken against the layer alone, as its own search arranged it, which needn't be the lowest way. What is added can squeeze the spectators into the rest of a small cell, which can cost more than on a wide face at this coverage. Only a metal atom that is added, bare or in a complex, may bond to spectators, and not if one of its ligands is their like. Any other bond to one counts as another species, and so as another step. Whether such a layer would form, or last at a process's temperature, isn't tested here.", "the_layer_alone_in_rev-vdW-DF2": {"copies_by_their_bonds": {"F to 2 Mo": 6, "F to 3 Mo": 6}}, "known_errors": ["Against 9 binding energies of H, O and small molecules on Ru, Rh and Ir, derived from measurements, the mean absolute error was 0.33 eV (29% of the mean size) in rev-vdW-DF2, 0.49 (43%) in r²SCAN+rVV10, 0.33 (29%) in optB88-vdW and 0.29 (25%) in RPBE. In rev-vdW-DF2, all of them were too strong. RPBE's error is mostly that of NH₃ and two alkanes, which it binds too weakly or not at all. In rev-vdW-DF2, 7 differences between them of over 0.2 eV (0.61 on average) were 25% off, and 100% had the right sign. So rev-vdW-DF2 missed our pass mark (0.2 eV and 25%, with differences under 50% off and 85% right in sign). Trends between faces are barely tested. No measured case had a halogen, a precursor or a large ligand, or was on Mo or a compound.", "That check is of clean faces. Among spectators only two values were checked, water's binding among O on Ru and CO's barrier to burning among O on Rh (with 0.44 of a layer, against the measured 0.5), and the mean absolute error was 0.18 eV (20% of the mean size) in rev-vdW-DF2, 0.33 (37%) in r²SCAN+rVV10, 0.18 (21%) in optB88-vdW and 0.27 (30%) in RPBE. These are too few for a pass.", "A lower arrangement may exist. A fragment that is no step's reactant has seldom had such a start.", "Of 161 random states and tops on covered faces, a search twice as long from another seed found one lower by over 0.1 eV for 29 (18%), by 1.12 eV at most, and only a higher one for 25. It found one for 1 of the 2 that had none.", "In 14 random cases with no spin in the narrower cells, VASP's r²SCAN+rVV10 gave the saddles' heights over their two ends within 0.008 eV of this program's on average (1.0% of their mean size), and 0.04 eV at worst."], "search": "The learned potential PET-MAD relaxed 68 starts, and then 32 changes to the lowest. Some were set aside, as it bonded to a spectator (18 starts); it broke up (10 starts). Another learned potential relaxed the lowest again. DFT relaxed 5 of the proposed structures.", "reaction": "SiH4(g) → SiH3* + 0.5 H2(g)", "its_energy_eV": {"covered": {"rev-vdW-DF2": -0.78, "r²SCAN+rVV10": -0.94, "optB88-vdW": -0.64, "RPBE": 0.04, "range": "0.98 eV, 163% of their mean size (0.30 eV without RPBE)", "signs": "differ, but only by RPBE's"}, "clean": {"rev-vdW-DF2": -2.44, "r²SCAN+rVV10": -2.74, "optB88-vdW": -2.24, "RPBE": -1.89}}, "rise_from_the_clean_face_eV": {"rev-vdW-DF2": 1.65, "r²SCAN+rVV10": 1.79, "optB88-vdW": 1.6, "RPBE": 1.93, "range": "0.33 eV, 19% of their mean size (0.19 eV without RPBE)", "signs": "agree"}, "in_rev-vdW-DF2": {"bonded": "Si to 4 Mo; H to 1 Mo", "bonded_on_the_clean_face": "Si to 6 Mo; H to 1 Mo (×2)", "bonds_to_the_slab_Å": {"Si1–Mo(s)": [2.59, 2.62, 3.07, 3.1], "H4–Mo(s)": [1.88]}, "own_bonds_Å": {"Si1–H2": 1.5, "Si1–H3": 1.5, "Si1–H4": 1.65}, "bader_charge_e": -0.2, "bader_charges_e": {"Si1": 1.55, "H2": -0.58, "H3": -0.62, "H4": -0.55}, "work_function_eV": {"the_layer_alone": 5.56, "with_it": 5.8}, "wavenumbers_cm-1": "160 191 270 422 454 623 698 925 1326 1366 2091 2129", "to_the_nearest_spectators_Å": ["H2–F(l) 2.45", "Si1–F(l) 2.91", "H4–F(l) 3.03"], "structure_Å": "Si1 0.00 0.00 0.88; H2 -1.11 0.07 1.88; H3 1.15 -0.59 1.64; H4 0.32 1.61 0.93; Mo(s) -0.51 -0.73 -1.56; Mo(s) 2.53 -0.06 -0.90; Mo(s) 0.58 1.81 -0.92; Mo(s) -2.50 -1.55 0.01; F(l) -3.45 -0.56 1.56; F(l) -2.20 1.84 0.39; F(l) 2.73 3.36 1.51"}, "run_times": ["a search for a fragment's layers with the learned potential PET-MAD (92 atoms): 2,393 s on 16 vCPUs (AMD EPYC).", "anneals by molecular dynamics, and relaxations with a learned potential, and not DFT (78 atoms): 131 s on one shared H100.", "relaxations with a learned potential, and not DFT, 2 runs (78 to 82 atoms): 1 to 2 s each on one shared H100.", "rev-vdW-DF2 relaxation of a slab in our DFT code, 10 runs (78 to 82 atoms): 75 to 280 s each on 16 vCPUs (AMD EPYC, Intel Xeon).", "rev-vdW-DF2 single point on a slab in our DFT code, with a search for lower electronic states, 4 runs (78 to 82 atoms): 32 to 538 s each on 16 vCPUs (AMD EPYC).", "a search for a fragment's poses with the learned potential PET-MAD (70 atoms): 117 s on 16 vCPUs (AMD EPYC).", "a search for a fragment's poses among spectators with the learned potential PET-MAD (82 atoms): 252 s on 16 vCPUs (Intel Xeon).", "r²SCAN+rVV10 single point on a slab in our DFT code, with a search for lower electronic states, 2 runs (78 to 82 atoms): 156 to 258 s each on 16 vCPUs (AMD EPYC, Intel Xeon).", "optB88-vdW single point on a slab in our DFT code, with a search for lower electronic states, 2 runs (78 to 82 atoms): 63 to 87 s each on 16 vCPUs (AMD EPYC).", "RPBE single point on a slab in our DFT code, with a search for lower electronic states, 2 runs (78 to 82 atoms): 83 to 112 s each on 16 vCPUs (Intel Xeon).", "rev-vdW-DF2 force constants of an adsorbate by finite differences in our DFT code (82 atoms): 625 s on 16 vCPUs (AMD EPYC)."]}